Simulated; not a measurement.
{"material": "amorphous Nb₀.₆Hf₀.₄O₂.₃ on InGaAs₂", "family": "amorphous insulators on silicon, germanium and other cubic channels", "design": {"channel": "InGaAs2", "host": "Nb", "guest": "Hf", "share": 0.4, "nitrogen": 0}, "what": "one cell of amorphous Nb₀.₆Hf₀.₄O₂.₃", "formula": "Hf12Nb18O69", "method": "Quenched from the melt with the learned potential PET-MAD, which also gave the vibrations, and relaxed with its cell in r²SCAN (our DFT code). The gap with vibrations is from one snapshot, so its difference from the gap at rest is noisy. A gap is at Γ. It passes over one filled level for every 20 anions, and up to as many empty ones that are spread over fewer than ten atoms. The number of empty levels that are passed over is 1 in r²SCAN, 1 in HSE06, and in dielectric-dependent PBE0 1 at rest and 2 in the snapshot. So those four gaps may not all end on the same level. With 1 empty level passed over in each, and the same filled ones, the gaps would be 3.66, 4.71, 5.28 and 5.10 eV. Our DFT code is version 0.2.0, and VASP is version 6.6.1, in our patched build r10. PET-MAD gives forces in two ways, as the gradient of its energy and by a quicker direct prediction, which needn't agree with it. This cell was quenched with the gradient, and the glasses in the method's own check against measurements with the direct forces. The optical permittivity is from r²SCAN in VASP.", "check_against_measurements": {"summary": "This method failed its check, against internal photoemission from one group on 12 channels and photoemission from seven groups on silicon. Between channels, a change in the insulator's conduction edge over the channel's valence edge was 0.68 eV off (root mean square), where 0.5 was allowed and predicting no change gives 0.70. A change of insulator was 0.69 eV off for electrons, against 0.64, and 0.87 for holes, against 0.92. Without silica, both were about twice as far off as predicting no change. Against internal photoemission, the conduction edges of insulators other than silica lay 0.5 eV too low on silicon, on average, and 0.5 eV too high on germanium. Barriers for holes were 0.7 eV too high on average, and Al₂O₃'s and HfO₂'s on silicon 0.9 to 2.3 eV too high. Nine of the alloy channels weren't compared, SiGe among them. The channel's gap, which the barrier for electrons subtracts, is unchecked, as are the density, the permittivity and the bonds.", "properties": {}}, "caveats": ["By our own rule, a cell is partly crystallised if its cations' strongest Bragg peak is over half a perfect crystal's. Glassy ones have 0.15 to 0.4 of it, and some lie between.", "The hybrid's gaps of these glasses can miss those of real films by about 2 eV either way. Silica's is 9.9 eV against a measured 8.9 (Afanas'ev and Stesmans, 2000)."], "quench_ps": 13.8, "partly_crystallised": false, "density_g_cm3": 5.734, "optical_permittivity_zz": 4.373, "gap_ev": {"r2scan": 3.663, "hse06": 4.709, "dielectric_dependent_pbe0": 5.28, "dielectric_dependent_pbe0_with_vibrations": 5.148}, "cations": {"Hf": {"anions_around": 5.917, "median_bond_angstrom": 2.068}, "Nb": {"anions_around": 5.944, "median_bond_angstrom": 1.985}}, "largest_force_left_ev_angstrom": 0.037, "structure_from_learned_potential": {"lattice_angstrom": [[11.395, 0.0, 0.0], [0.0, 11.395, 0.0], [0.0, 0.0, 11.395]], "sites_fractional": [["O", 0.6779, 0.4235, 0.5398], ["Hf", 0.5174, 0.8314, 0.9275], ["Nb", 0.3926, 0.5484, 0.6032], ["Hf", 0.8828, 0.2061, 0.2713], ["O", 0.7744, 0.877, 0.3324], ["O", 0.3949, 0.0664, 0.165], ["O", 0.878, 0.8726, 0.0834], ["Hf", 0.0425, 0.9114, 0.1659], ["Hf", 0.6604, 0.5451, 0.4174], ["O", 0.8926, 0.4783, 0.9867], ["O", 0.2148, 0.1423, 0.5782], ["O", 0.4737, 0.5004, 0.446], ["Nb", 0.1029, 0.2531, 0.4914], ["Nb", 0.3374, 0.9521, 0.3023], ["O", 0.4344, 0.0472, 0.599], ["O", 0.6398, 0.3991, 0.8408], ["O", 0.8233, 0.8804, 0.6907], ["O", 0.7485, 0.0783, 0.021], ["Nb", 0.338, 0.4412, 0.3441], ["O", 0.7762, 0.637, 0.1248], ["Nb", 0.7556, 0.9949, 0.1439], ["Hf", 0.9171, 0.0012, 0.6003], ["O", 0.7006, 0.4579, 0.2803], ["O", 0.5315, 0.6739, 0.0378], ["O", 0.4331, 0.3022, 0.6121], ["O", 0.8886, 0.6947, 0.9151], ["O", 0.832, 0.3031, 0.1414], ["O", 0.229, 0.0326, 0.8492], ["O", 0.0009, 0.1615, 0.6024], ["Nb", 0.7743, 0.4575, 0.126], ["O", 0.5381, 0.9817, 0.3252], ["O", 0.2598, 0.3089, 0.4418], ["Nb", 0.484, 0.6916, 0.1983], ["O", 0.838, 0.2736, 0.4194], ["O", 0.1257, 0.9051, 0.0213], ["O", 0.2533, 0.5652, 0.6928], ["O", 0.3462, 0.8759, 0.4429], ["Nb", 0.2629, 0.3458, 0.9092], ["O", 0.4877, 0.0029, 0.9545], ["O", 0.6489, 0.8653, 0.0986], ["O", 0.515, 0.88, 0.7557], ["O", 0.6372, 0.4641, 0.0471], ["Nb", 0.9417, 0.743, 0.4216], ["O", 0.9274, 0.0452, 0.2026], ["O", 0.4785, 0.476, 0.7259], ["O", 0.5861, 0.685, 0.3205], ["Hf", 0.7009, 0.2533, 0.5188], ["O", 0.2621, 0.5336, 0.4821], ["O", 0.7621, 0.0626, 0.5161], ["Hf", 0.5375, 0.528, 0.9077], ["O", 0.712, 0.115, 0.2664], ["O", 0.8064, 0.6566, 0.4364], ["Nb", 0.3725, 0.1756, 0.5275], ["O", 0.0495, 0.2135, 0.3453], ["O", 0.388, 0.5686, 0.2306], ["O", 0.4496, 0.2335, 0.8619], ["O", 0.0203, 0.1737, 0.8617], ["O", 0.34, 0.8002, 0.9314], ["O", 0.0053, 0.7581, 0.2601], ["Nb", 0.0661, 0.5754, 0.2345], ["O", 0.9637, 0.9029, 0.4675], ["O", 0.0581, 0.6129, 0.4083], ["O", 0.938, 0.49, 0.2286], ["O", 0.179, 0.9524, 0.2706], ["O", 0.7868, 0.6592, 0.699], ["Nb", 0.1174, 0.1206, 0.7604], ["Nb", 0.7777, 0.7598, 0.0214], ["Nb", 0.2048, 0.8627, 0.8687], ["O", 0.2818, 0.2298, 0.0217], ["O", 0.0794, 0.6262, 0.0747], ["Hf", 0.6658, 0.7785, 0.7076], ["O", 0.5609, 0.674, 0.8195], ["O", 0.3787, 0.4609, 0.9347], ["Hf", 0.11, 0.5587, 0.5893], ["O", 0.0911, 0.7442, 0.8454], ["Hf", 0.9349, 0.7422, 0.7416], ["O", 0.619, 0.8524, 0.5419], ["Hf", 0.5158, 0.1639, 0.2691], ["O", 0.389, 0.824, 0.2003], ["O", 0.0566, 0.3985, 0.5472], ["Nb", 0.6696, 0.9528, 0.4224], ["O", 0.7, 0.8256, 0.8841], ["O", 0.5568, 0.2028, 0.4391], ["O", 0.2205, 0.2751, 0.7703], ["O", 0.4248, 0.3241, 0.2769], ["O", 0.361, 0.1116, 0.3695], ["O", 0.6596, 0.2119, 0.6862], ["Nb", 0.5451, 0.3071, 0.7495], ["O", 0.4569, 0.6947, 0.5983], ["O", 0.039, 0.9647, 0.7225], ["O", 0.011, 0.7134, 0.5836], ["Nb", 0.0165, 0.5579, 0.9273], ["Nb", 0.4328, 0.1401, 0.015], ["Hf", 0.405, 0.8705, 0.6176], ["O", 0.5483, 0.2134, 0.098], ["O", 0.2644, 0.849, 0.7055], ["O", 0.1289, 0.434, 0.942], ["O", 0.011, 0.5586, 0.756], ["O", 0.1892, 0.4678, 0.259]]}, "structure_after_r2scan": {"lattice_angstrom": [[10.977, -0.194, -0.121], [-0.194, 11.533, 0.216], [-0.121, 0.216, 11.259]], "sites_fractional": [["O", 0.702, 0.4086, 0.5535], ["Hf", 0.4668, 0.8184, 0.9168], ["Nb", 0.3972, 0.5715, 0.6381], ["Hf", 0.9016, 0.1967, 0.2642], ["O", 0.7772, 0.8996, 0.3455], ["O", 0.4045, 0.0778, 0.1598], ["O", 0.8495, 0.8722, 0.0657], ["Hf", 0.0292, 0.9134, 0.137], ["Hf", 0.6737, 0.5558, 0.4594], ["O", 0.8962, 0.4828, 0.0106], ["O", 0.2075, 0.1539, 0.576], ["O", 0.4883, 0.5178, 0.4822], ["Nb", 0.0833, 0.2542, 0.4885], ["Nb", 0.3429, 0.9544, 0.2732], ["O", 0.4047, 0.0532, 0.5978], ["O", 0.6656, 0.4285, 0.8368], ["O", 0.8111, 0.8455, 0.6851], ["O", 0.6672, 0.0593, 0.0482], ["Nb", 0.3585, 0.4541, 0.3717], ["O", 0.7747, 0.6388, 0.134], ["Nb", 0.7359, 0.9773, 0.1635], ["Hf", 0.9188, 0.9803, 0.6197], ["O", 0.7056, 0.4708, 0.3093], ["O", 0.5434, 0.6707, 0.0271], ["O", 0.4905, 0.2792, 0.5989], ["O", 0.8288, 0.6674, 0.8973], ["O", 0.8385, 0.3137, 0.1591], ["O", 0.2475, 0.026, 0.8104], ["O", 0.9983, 0.1548, 0.6163], ["Nb", 0.7705, 0.4645, 0.1555], ["O", 0.5522, 0.9843, 0.2945], ["O", 0.2591, 0.3189, 0.4521], ["Nb", 0.5149, 0.6995, 0.2079], ["O", 0.8866, 0.2612, 0.4291], ["O", 0.1021, 0.9154, 0.9864], ["O", 0.2467, 0.5813, 0.7126], ["O", 0.3344, 0.8863, 0.4236], ["Nb", 0.2459, 0.3285, 0.8997], ["O", 0.461, 0.977, 0.9687], ["O", 0.6365, 0.8351, 0.1338], ["O", 0.4744, 0.8794, 0.7495], ["O", 0.6342, 0.4618, 0.0621], ["Nb", 0.9597, 0.7582, 0.4185], ["O", 0.921, 0.0446, 0.1769], ["O", 0.472, 0.4529, 0.7267], ["O", 0.5958, 0.6964, 0.3479], ["Hf", 0.7357, 0.2441, 0.5242], ["O", 0.2747, 0.5344, 0.5069], ["O", 0.7833, 0.0623, 0.5333], ["Hf", 0.532, 0.5166, 0.9128], ["O", 0.7308, 0.1166, 0.2754], ["O", 0.8248, 0.6658, 0.4224], ["Nb", 0.3771, 0.1888, 0.5141], ["O", 0.076, 0.2039, 0.3333], ["O", 0.4287, 0.5606, 0.2438], ["O", 0.5233, 0.2152, 0.8523], ["O", 0.0978, 0.2085, 0.8821], ["O", 0.2884, 0.7817, 0.9083], ["O", 0.0098, 0.7687, 0.2501], ["Nb", 0.083, 0.5929, 0.2384], ["O", 0.9873, 0.9075, 0.483], ["O", 0.0895, 0.6426, 0.4119], ["O", 0.9503, 0.5049, 0.2462], ["O", 0.1813, 0.9579, 0.2287], ["O", 0.7089, 0.641, 0.6353], ["Nb", 0.1402, 0.1301, 0.7515], ["Nb", 0.7428, 0.7484, 0.0143], ["Nb", 0.1562, 0.8565, 0.837], ["O", 0.3196, 0.2065, 0.988], ["O", 0.0839, 0.6359, 0.0718], ["Hf", 0.6178, 0.7832, 0.6949], ["O", 0.5039, 0.6571, 0.7989], ["O", 0.3765, 0.4354, 0.9418], ["Hf", 0.1084, 0.5592, 0.5917], ["O", 0.038, 0.7337, 0.8339], ["Hf", 0.8752, 0.6769, 0.7206], ["O", 0.5952, 0.8918, 0.5462], ["Hf", 0.522, 0.1749, 0.2687], ["O", 0.3928, 0.8106, 0.1996], ["O", 0.0542, 0.4031, 0.5424], ["Nb", 0.6662, 0.982, 0.4269], ["O", 0.6562, 0.8181, 0.8757], ["O", 0.5947, 0.1567, 0.4437], ["O", 0.2589, 0.2898, 0.7464], ["O", 0.4528, 0.3268, 0.3335], ["O", 0.3674, 0.1101, 0.3655], ["O", 0.7245, 0.2234, 0.6983], ["Nb", 0.5967, 0.3161, 0.7402], ["O", 0.4516, 0.7233, 0.5895], ["O", 0.0299, 0.9825, 0.761], ["O", 0.9952, 0.6994, 0.588], ["Nb", 0.0136, 0.5579, 0.9309], ["Nb", 0.4742, 0.1361, 0.0014], ["Hf", 0.365, 0.8837, 0.6013], ["O", 0.555, 0.2384, 0.1068], ["O", 0.2097, 0.8432, 0.6719], ["O", 0.1277, 0.4429, 0.9347], ["O", 0.9825, 0.5361, 0.7507], ["O", 0.2094, 0.491, 0.276]]}, "run_times": ["r²SCAN and HSE06 on the channel's crystal in our DFT code (8 atoms): 279 s on 16 vCPUs (AMD EPYC).", "melt and quench of the insulator on the channel with PET-MAD, 10 runs (232 atoms): 869 to 1,632 s each on 16 vCPUs (AMD EPYC).", "r²SCAN relaxation of the stack in our DFT code, 10 runs (232 atoms): 339 to 952 s each on 16 vCPUs (AMD EPYC, Intel Xeon).", "melt, quench and vibrations of the glass with PET-MAD, on its energy's gradient, 6 runs (99 atoms): 2,327 to 3,731 s each on 4 vCPUs (AMD EPYC, Intel Xeon).", "r²SCAN relaxation of the glass in our DFT code, 6 runs (99 atoms): 388 to 841 s each on 16 vCPUs (AMD EPYC, Intel Xeon).", "levels of the glass in our DFT code, once with HSE06 and twice with dielectric-dependent PBE0, 6 runs (99 atoms): 376 to 937 s each on 16 vCPUs (AMD EPYC, Intel Xeon)."]}